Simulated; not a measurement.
{"formula": "GePS", "space_group": "Pnna", "property": "relaxed structure and formation energy", "method": {"name": "r²SCAN+rVV10", "program": "dft", "known_error": "On layered crystals in our tests, it missed measured formation enthalpies by 0.08 eV per atom and volumes by 1.9% on average. Its competing phases and elements may have used any of our builds. Put on one zero, their energies agreed within 0.13 meV per atom in nine of ten, but about one magnetic run in fifty ended in another state."}, "notes": ["A learned potential took the relaxation's first steps, and DFT finished it. No distortion of lower symmetry was looked for, except any that an order of spins or orbitals brings, so the crystal may be unstable against one.", "The hull is built from a list of measured and predicted phases of these elements, in the same method. Most of those were relaxed by a learned potential and then loosely by DFT, which in a few left the potential's cell as it was.", "A label such as Ge1 counts that element's sites, in the structure's order.", "Our list of phases has no other structure of this formula, so none was compared.", "The gap in r²SCAN+rVV10 is typically 20 to 30% too narrow, by our tests."], "structure": {"cell": {"a": 4.857, "b": 9.742, "c": 11.387}, "sites": [["Ge", "4c", 0.25, 0, 0.2337], ["Ge", "4d", 0.701, 0.25, 0.25], ["P", "8e", 0.0892, 0.5808, 0.8665], ["S", "8e", 0.0759, 0.6569, 0.3862]], "relaxed_in": "r²SCAN+rVV10", "before_relaxation": {"source": "a guess, made by putting other elements into another crystal's structure, and relaxing or resizing it with learned potentials", "space_group": "Pnna", "cell": {"a": 4.88, "b": 9.842, "c": 12.147}, "sites": [["Ge", "4c", 0.25, 0, 0.2301], ["Ge", "4d", 0.6944, 0.25, 0.25], ["P", "8e", 0.09, 0.5792, 0.8537], ["S", "8e", 0.0758, 0.6575, 0.3799]]}}, "values": {"formation_energy_eV_per_atom": -0.228, "energy_above_hull_meV_per_atom": 0, "cohesive_energy_eV_per_atom": 3.79, "band_gap_eV": 1.93, "gap_is_direct": false, "least_direct_gap_eV": 2.1, "density_g_per_cm3": 3.34, "volume_Å3_per_atom": 22.45, "magnetic_order": "none", "dimensions_of_bonding": 2, "is_polar": false, "nearest_neighbours_Å": {"Ge–S": 2.22, "P–P": 2.22}, "neighbours": {"Ge1": "2 S at 2.22 Å and 2 P at 2.37 Å [GeS₂P₂ tetrahedron, angles 101 to 115°]", "Ge2": "2 S at 2.24 Å and 2 P at 2.35 Å [GeS₂P₂ tetrahedron, angles 99 to 129°]", "P": "1 P at 2.22 Å and 2 Ge at 2.35 and 2.37 Å", "S": "2 Ge at 2.22 and 2.24 Å (95° apart)"}, "shortest_distances_of_other_pairs_Å": {"Ge–Ge": 3.28}, "lowest_mixture_of_other_formulas": [{"formula": "GeS2", "space_group": "I-42d", "share_of_atoms": 0.5, "formation_energy_eV_per_atom": -0.399, "structure_is_from": "the Materials Project"}, {"formula": "GeP", "space_group": "C2/m", "share_of_atoms": 0.333, "formation_energy_eV_per_atom": -0.021, "structure_is_from": "the Materials Project"}, {"formula": "P", "share_of_atoms": 0.167}], "energy_above_that_mixture_meV_per_atom": -22}, "notes_on_the_results": {"notes": ["Through its 2 P and 2 S, each Ge shares corners with 4 Ge (Ge–S/P–Ge 95 to 100°).", "The strongest bonds, judged by their lengths, form layers, and the shortest contact between those is P–P at 3.53 Å.", "The formation energy is relative to diamond Ge, black P (measured enthalpies usually start from red P or else from white P, which lies higher) and orthorhombic S₈.", "No moments survive from a start with parallel spins.", "The band gap is indirect, from a point near k = (0.33, 0, 0) to a point near k = (0.06, 0, 0). The least direct gap lies at a point near k = (0.28, 0, 0). Here k is in the reciprocal axes of the conventional cell."]}, "run_times": {"relaxation_and_ground_state": ["The learned potential PET-MAD, first guess at the structure, which DFT may not use (24 atoms): 14 s on 4 vCPUs (AMD EPYC).", "r²SCAN+rVV10 single point (24 atoms, 16 k-points, spin-polarised): 22 s on 4 vCPUs (AMD EPYC).", "r²SCAN+rVV10 relaxation, 2 runs (24 atoms): 12 s (72 k-points, 2 steps) and 20 s (16 k-points, 8 steps) on 16 vCPUs (AMD EPYC).", "r²SCAN+rVV10 single point with band energies, 2 runs (24 atoms, 16 k-points): 13 s (bands at 28 k-points) and 18 s (bands at 59 k-points) on 16 vCPUs (AMD EPYC).", "r²SCAN+rVV10 single point with band energies (24 atoms, 16 k-points, bands at 7 k-points): 13 s on 4 vCPUs (AMD EPYC).", "Together these used 20 vCPU-minutes."]}}